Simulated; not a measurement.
{"formula": "CaZnSi2O6", "space_group": "C2/c", "property": "infrared spectrum", "method": {"name": "r²SCAN, from the harmonic vibrations at Γ and the Born charges", "program": "dft", "known_error": "In our tests of r²SCAN on 200 measured infrared and Raman lines of 41 crystals, half of the frequencies were within 1.6% and nine in ten within 7%, soft ones worst, but no intensity was compared with a measurement."}, "notes": ["By symmetry, the optical modes are 14Ag + 16Bg, seen in Raman spectra alone; and 13Au + 14Bu, seen in infrared spectra alone.", "The lines are at their harmonic, transverse frequencies. Stability away from Γ wasn't calculated. Intensities are areas, averaged over directions and for a mole of the formula as it's written. A relative one has the largest as 100, and is null where symmetry forbids the line. Brackets give the direction of the field that is absorbed. Only the main shares of the kinetic energy are given. A line with no motion named may still stretch bonds.", "The remaining notes are on the crystal's structure and ground state.", "The gap in r²SCAN is typically 20 to 30% too narrow, by our tests."], "caution": "Some of these results are doubtful; see the notes after them.", "values": {"infrared_active_lines": 27, "strongest_line_cm-1": 864, "its_intensity_km_per_mol": 1070, "total_intensity_km_per_mol": 7059, "highest_polar_longitudinal_frequency_cm-1": 1124, "lines": [{"frequency_cm-1": 107, "symmetry": "Bg", "relative_intensity": null, "raman_active": true, "kinetic_energy": "Ca 67%"}, {"frequency_cm-1": 120, "symmetry": "Bu (⊥ b)", "relative_intensity": 6, "raman_active": false, "kinetic_energy": "Ca 53%, Zn 23%, O 21%"}, {"frequency_cm-1": 130, "symmetry": "Ag", "relative_intensity": null, "raman_active": true, "kinetic_energy": "O 71%, Si 27%"}, {"frequency_cm-1": 136, "symmetry": "Bg", "relative_intensity": null, "raman_active": true, "kinetic_energy": "Zn 81%"}, {"frequency_cm-1": 149, "symmetry": "Bu (⊥ b)", "relative_intensity": 5, "raman_active": false, "kinetic_energy": "O 48%, Zn 27%, Si 17%"}, {"frequency_cm-1": 153, "symmetry": "Bg", "relative_intensity": null, "raman_active": true, "kinetic_energy": "O 71%, Si 19%"}, {"frequency_cm-1": 157, "symmetry": "Ag", "relative_intensity": null, "raman_active": true, "kinetic_energy": "Zn 84%"}, {"frequency_cm-1": 164, "symmetry": "Au (∥ b)", "relative_intensity": 10, "raman_active": false, "kinetic_energy": "Zn 52%, O 36%"}, {"frequency_cm-1": 169, "symmetry": "Ag", "relative_intensity": null, "raman_active": true, "kinetic_energy": "Ca 58%, O 24%"}, {"frequency_cm-1": 181, "symmetry": "Bg", "relative_intensity": null, "raman_active": true, "kinetic_energy": "Ca 39%, Zn 33%, O 22%"}, {"frequency_cm-1": 206, "symmetry": "Bu (⊥ b)", "relative_intensity": 14, "raman_active": false, "kinetic_energy": "O 60%, Zn 35%"}, {"frequency_cm-1": 218, "symmetry": "Au (∥ b)", "relative_intensity": 15, "raman_active": false, "kinetic_energy": "Ca 75%"}, {"frequency_cm-1": 218, "symmetry": "Bg", "relative_intensity": null, "raman_active": true, "kinetic_energy": "Zn 52%, Ca 19%, O 17%"}, {"frequency_cm-1": 218, "symmetry": "Bu (⊥ b)", "relative_intensity": 15, "raman_active": false, "kinetic_energy": "Zn 51%, Ca 25%, O 22%"}, {"frequency_cm-1": 236, "symmetry": "Ag", "relative_intensity": null, "raman_active": true, "kinetic_energy": "O 67%, Si 28%"}, {"frequency_cm-1": 250, "symmetry": "Au (∥ b)", "relative_intensity": 5, "raman_active": false, "kinetic_energy": "O 71%, Zn 20%"}, {"frequency_cm-1": 266, "symmetry": "Bu (⊥ b)", "relative_intensity": 5, "raman_active": false, "kinetic_energy": "O 72%, Ca 21%"}, {"frequency_cm-1": 270, "symmetry": "Ag", "relative_intensity": null, "raman_active": true, "kinetic_energy": "O 58%, Ca 18%, Si 17%"}, {"frequency_cm-1": 281, "symmetry": "Bg", "relative_intensity": null, "raman_active": true, "kinetic_energy": "O 50%, Ca 35%"}, {"frequency_cm-1": 298, "symmetry": "Bu (⊥ b)", "relative_intensity": 34, "raman_active": false, "kinetic_energy": "Ca 48%, O 39%"}, {"frequency_cm-1": 300, "symmetry": "Au (∥ b)", "relative_intensity": 0, "raman_active": false, "kinetic_energy": "O 87%"}, {"frequency_cm-1": 306, "symmetry": "Bg", "relative_intensity": null, "raman_active": true, "kinetic_energy": "O 92%"}, {"frequency_cm-1": 312, "symmetry": "Ag", "relative_intensity": null, "raman_active": true, "kinetic_energy": "O 86%"}, {"frequency_cm-1": 326, "symmetry": "Ag", "relative_intensity": null, "raman_active": true, "kinetic_energy": "O 86%"}, {"frequency_cm-1": 338, "symmetry": "Bu (⊥ b)", "relative_intensity": 8, "raman_active": false, "kinetic_energy": "O 72%, Si 18%"}, {"frequency_cm-1": 345, "symmetry": "Bg", "relative_intensity": null, "raman_active": true, "kinetic_energy": "O 82%"}, {"frequency_cm-1": 364, "symmetry": "Au (∥ b)", "relative_intensity": 2, "raman_active": false, "kinetic_energy": "O 99%"}, {"frequency_cm-1": 373, "symmetry": "Ag", "relative_intensity": null, "raman_active": true, "kinetic_energy": "O 84%"}, {"frequency_cm-1": 379, "symmetry": "Bg", "relative_intensity": null, "raman_active": true, "kinetic_energy": "O 74%, Si 15%"}, {"frequency_cm-1": 393, "symmetry": "Bu (⊥ b)", "relative_intensity": 11, "raman_active": false, "kinetic_energy": "O 91%"}, {"frequency_cm-1": 407, "symmetry": "Au (∥ b)", "relative_intensity": 9, "raman_active": false, "kinetic_energy": "O 67%, Si 26%"}, {"frequency_cm-1": 435, "symmetry": "Bg", "relative_intensity": null, "raman_active": true, "kinetic_energy": "O 65%, Si 31%"}, {"frequency_cm-1": 437, "symmetry": "Bu (⊥ b)", "relative_intensity": 77, "raman_active": false, "kinetic_energy": "O 69%, Si 31%"}, {"frequency_cm-1": 452, "symmetry": "Au (∥ b)", "relative_intensity": 25, "raman_active": false, "kinetic_energy": "O 69%, Si 30%"}, {"frequency_cm-1": 488, "symmetry": "Bu (⊥ b)", "relative_intensity": 6, "raman_active": false, "kinetic_energy": "O 67%, Si 31%"}, {"frequency_cm-1": 495, "symmetry": "Ag", "relative_intensity": null, "raman_active": true, "kinetic_energy": "O 75%, Si 25%"}, {"frequency_cm-1": 495, "symmetry": "Au (∥ b)", "relative_intensity": 20, "raman_active": false, "kinetic_energy": "O 81%, Si 19%"}, {"frequency_cm-1": 500, "symmetry": "Bg", "relative_intensity": null, "raman_active": true, "kinetic_energy": "O 98%"}, {"frequency_cm-1": 504, "symmetry": "Au (∥ b)", "relative_intensity": 0, "raman_active": false, "kinetic_energy": "O 97%"}, {"frequency_cm-1": 518, "symmetry": "Ag", "relative_intensity": null, "raman_active": true, "kinetic_energy": "O 69%, Si 30%"}, {"frequency_cm-1": 544, "symmetry": "Bg", "relative_intensity": null, "raman_active": true, "kinetic_energy": "O 72%, Si 23%"}, {"frequency_cm-1": 619, "symmetry": "Bu (⊥ b)", "relative_intensity": 15, "raman_active": false, "kinetic_energy": "O 64%, Si 35%"}, {"frequency_cm-1": 658, "symmetry": "Ag", "relative_intensity": null, "raman_active": true, "kinetic_energy": "O 69%, Si 29%"}, {"frequency_cm-1": 676, "symmetry": "Au (∥ b)", "relative_intensity": 4, "raman_active": false, "kinetic_energy": "Si 85%", "motion": "stretches Si–O"}, {"frequency_cm-1": 708, "symmetry": "Bg", "relative_intensity": null, "raman_active": true, "kinetic_energy": "Si 80%, O 20%", "motion": "stretches Si–O"}, {"frequency_cm-1": 864, "symmetry": "Bu (⊥ b)", "relative_intensity": 100, "raman_active": false, "kinetic_energy": "O 80%, Si 20%", "motion": "stretches Si–O"}, {"frequency_cm-1": 866, "symmetry": "Ag", "relative_intensity": null, "raman_active": true, "kinetic_energy": "O 80%, Si 20%", "motion": "stretches Si–O"}, {"frequency_cm-1": 894, "symmetry": "Au (∥ b)", "relative_intensity": 30, "raman_active": false, "kinetic_energy": "O 80%, Si 20%", "motion": "stretches Si–O"}, {"frequency_cm-1": 895, "symmetry": "Bg", "relative_intensity": null, "raman_active": true, "kinetic_energy": "O 81%, Si 19%", "motion": "stretches Si–O"}, {"frequency_cm-1": 950, "symmetry": "Bu (⊥ b)", "relative_intensity": 85, "raman_active": false, "kinetic_energy": "O 64%, Si 35%", "motion": "stretches Si–O"}, {"frequency_cm-1": 961, "symmetry": "Au (∥ b)", "relative_intensity": 35, "raman_active": false, "kinetic_energy": "O 89%", "motion": "stretches Si–O"}, {"frequency_cm-1": 971, "symmetry": "Bg", "relative_intensity": null, "raman_active": true, "kinetic_energy": "O 85%, Si 15%", "motion": "stretches Si–O"}, {"frequency_cm-1": 1009, "symmetry": "Ag", "relative_intensity": null, "raman_active": true, "kinetic_energy": "O 70%, Si 30%", "motion": "stretches Si–O"}, {"frequency_cm-1": 1022, "symmetry": "Ag", "relative_intensity": null, "raman_active": true, "kinetic_energy": "O 54%, Si 45%", "motion": "stretches Si–O"}, {"frequency_cm-1": 1029, "symmetry": "Bg", "relative_intensity": null, "raman_active": true, "kinetic_energy": "O 56%, Si 44%", "motion": "stretches Si–O"}, {"frequency_cm-1": 1035, "symmetry": "Bu (⊥ b)", "relative_intensity": 67, "raman_active": false, "kinetic_energy": "O 57%, Si 43%", "motion": "stretches Si–O"}, {"frequency_cm-1": 1051, "symmetry": "Au (∥ b)", "relative_intensity": 54, "raman_active": false, "kinetic_energy": "O 57%, Si 43%", "motion": "stretches Si–O"}]}, "structure": {"cell": {"a": 9.815, "b": 8.95, "c": 5.256, "beta": 105.93}, "sites": [["Ca", "4e", 0, 0.2009, 0.25], ["Zn", "4e", 0, 0.5943, 0.25], ["Si", "8f", 0.2136, 0.0927, 0.7699], ["O", "8f", 0.1164, 0.4111, 0.1439], ["O", "8f", 0.1396, 0.2492, 0.6775], ["O", "8f", 0.1499, 0.0186, 0.005]], "relaxed_in": "r²SCAN", "starting_structure": "a measured one from the Crystallography Open Database"}, "ground_state": {"method": "r²SCAN", "program": "dft", "energy_above_hull_meV_per_atom": 10, "magnetic_order": "none"}, "notes_on_the_results": {"notes": ["The second strongest line, at 950 cm⁻¹, is 85% as strong as the strongest, so a small error could make them change places.", "The Born charges, as means over directions and each element's atoms, are 2.45 for Ca, 2.37 for Zn, 3.24 for Si and −1.88 for O."]}, "run_times": {"this_property": ["r²SCAN DFPT Γ-point phonons, permittivity and Born charges with their ground state (20 atoms, 45 k-points, 45-point k-mesh for the density and further k-points of its own for the field's response): 28 s on 16 vCPUs (AMD EPYC)."]}}